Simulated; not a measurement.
{"formula": "Sc3RhCu", "space_group": "Cmcm", "property": "orbital make-up of the electronic states", "method": {"name": "r²SCAN, with Löwdin's projections of the states", "program": "our DFT code", "known_error": "In our tests on 61 crystals, our DFT code and VASP agreed within 0.05 eV on a centre and 1 point on a share nine times in ten, but another choice of orbitals often changes a share by 10 to 60% of itself, and typically moves a centre by 0.1 eV, or by 0.3 for an early metal's d and 0.7 for a metal's p."}, "notes": ["Our DFT code projects the states on free atoms' orbitals, made orthogonal by Löwdin's method, and our own script averages over energy, so counts and shares are approximate.", "A shell's centre is the mean energy of the middle 80% of its filled states, over all its element's atoms, and its marks are the means around their 10% and 90% points. Its count includes its share of the bonds, so a formally empty shell has one too.", "Energies are from the Fermi level, and states are counted down to −12 eV, or −17 for Sc 3d. A shell may have gaps between its marks, so its centre is a mean and needn't be a level. Weight in a distant band can pull a mark far out, and the centre too.", "Densities of states are of both spins, and are converged to about 5%, except beside narrow peaks and in dips. Those at the Fermi level are averaged over about 0.1 eV, so beside a steep edge they take in its tail.", "The rest of the states lies in shells that aren't named, such as most elements' outer s, or in no orbital, as between the atoms. Most metals' empty p shells aren't projected on, so their neighbours' counts and shares take in part of that weight.", "The d shell of Sc is wide enough to take in part of the neighbours' states, so its weight in the filled states and at the Fermi level can be too high."], "structure": {"cell": {"a": 4.57, "b": 17.911, "c": 4.569}, "sites": [["Sc", "4c", 0, 0.0723, 0.25], ["Sc", "4c", 0, 0.2497, 0.25], ["Sc", "4c", 0, 0.4271, 0.25], ["Rh", "4c", 0, 0.842, 0.25], ["Cu", "4c", 0, 0.6601, 0.25]], "relaxed_in": "r²SCAN", "starting_structure": "a calculated one from the Alexandria database"}, "values": {"filled_shells": {"Sc 3d": {"electrons_per_atom": 1.8, "centre_eV": -1.85, "lower_mark_eV": -3.9, "upper_mark_eV": -0.2}, "Rh 4d": {"electrons_per_atom": 8.4, "centre_eV": -2.9, "lower_mark_eV": -3.9, "upper_mark_eV": -1.9}, "Cu 3d": {"electrons_per_atom": 9.7, "centre_eV": -3.41, "lower_mark_eV": -3.9, "upper_mark_eV": -2.5}}, "states_at_the_fermi_level_per_eV_per_atom": 0.7, "mean_states_per_eV_per_atom_in_ranges_from_the_fermi_level": {"−1.5 to 0 eV": 0.63, "−0.3 to 0 eV": 0.72, "0 to 0.3 eV": 0.75, "0 to 1.5 eV": 1.1}, "shares_at_the_fermi_level_percent": {"Sc 3d": 66, "Rh 4d": 8, "Cu 3d": 4, "the rest": 22}, "states_at_the_fermi_level_per_eV_per_atom_of_its_element": {"Sc 3d": 0.77, "Rh 4d": 0.26, "Cu 3d": 0.14}}, "ground_state": {"method": "r²SCAN", "program": "our DFT code", "energy_above_hull_meV_per_atom": 47, "magnetic_order": "none"}, "notes_on_the_results": {"notes": ["Within 1.5 eV of the Fermi level the density of states, per eV and atom and averaged over about 0.1 eV, is highest (1.56) at the upper end of that range. Within 1.5 eV of the Fermi level it is lowest (0.47) at −0.80 eV."]}, "run_times": {"this_property": ["Our DFT code, r²SCAN single point with density of states (10 atoms, 8×8×8 k-mesh, 15×15×15 k-mesh for the density of states): 45 s on 16 vCPUs (AMD EPYC)."]}}